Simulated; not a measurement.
{"formula": "Ba3Zn2Bi2Sb2", "space_group": "C2/m", "property": "optical response and colour of a metal", "method": {"name": "r²SCAN+rVV10", "program": "dft", "known_error": "In our tests on 21 metals, its reflectance near 633 nm missed the measured one by 4 percentage points in the median, but by 19 to 28 in copper, TiN and AuAl₂, and in an earlier test by 38 in VN."}, "notes": ["The spectrum is that of independent particles, without local fields or spin–orbit coupling. The free electrons' damping isn't calculated, but taken as 0.1 eV. The transitions between bands are smeared by 0.1 eV, and their lifetimes, which would smooth peaks and dips, are left out.", "A reflectance is a flat surface's at normal incidence, and the colour is that of its mirror reflection in daylight. They and ε are means over polarisations. The film is free-standing and has that mean ε, and the sunlight is AM1.5G. The sphere is far smaller than the wavelength, and a value for a range is a mean over photon energy."], "caution": "Some of these results are doubtful; see the notes after them.", "values": {"unscreened_plasma_energy_of_free_electrons_eV": null, "polarisation_of_plasmon_and_onset": "none, as they are those of the mean ε", "lowest_plasmon_eV": null, "interband_onset_eV": null, "reflectance_percent": {"450 nm": 44, "550 nm": 45, "633 nm": 43, "650 nm": 43}, "permittivity_at_633_nm": {"ε1": 17, "ε2": 12}, "interband_ε2": {"0.5 eV": 1.6, "0.75 eV": 2.6, "1 eV": 3.6, "1.25 eV": 3.1, "1.5 eV": 4.6, "2 eV": 13, "3 eV": 15, "5 eV": 6.8}, "colour_CIELAB": {"L*": 72, "a*": -1, "b*": 0, "C*": 1}, "sunlight_absorbed_by_an_opaque_piece_percent": 61, "daylight_through_a_10_nm_film_percent": 27, "width_of_hyperbolic_range_eV": 0.14, "absorption_of_a_small_sphere_in_water_um2_per_um3": {"400 to 700 nm": 9.3, "700 to 1350 nm": 1.8}, "mean_interband_ε2_from_800_to_2500_nm": 3.2}, "structure": {"cell": {"a": 17.979, "b": 4.838, "c": 7.654, "beta": 113.34}, "sites": [["Ba", "2a", 0, 0, 0], ["Ba", "4i", 0.1411, 0, 0.6015], ["Zn", "4i", 0.3346, 0, 0.0416], ["Bi", "4i", 0.2069, 0, 0.1757], ["Sb", "4i", 0.4932, 0, 0.3096]], "relaxed_in": "r²SCAN+rVV10", "starting_structure": "a calculated one from the Open Quantum Materials Database"}, "ground_state": {"method": "r²SCAN+rVV10", "program": "dft", "energy_above_hull_meV_per_atom": 29, "magnetic_order": "none"}, "notes_on_the_results": {"notes": ["In this method it is a semimetal, whose few free carriers depend on how the Fermi level is smeared. Their plasma energy comes out about 1.4 eV (1.9 along c, 1.5 along b and 0.5 perpendicular to the bc plane), which is too rough to count as a value, and the plasmon gets none either.", "Up to 8 eV, the mean ε₂ of the transitions between bands has a local peak of 16 at 3.4 eV. It is already over 1 at 0.3 eV, the lowest energy that is looked at, so no onset is given.", "At 633 nm, depending on the polarisation, the reflectance runs from 39 to 47%, a contrast of 8 points.", "The absorption of a small sphere of it in water has no strong, clear peak between 0.5 and 5 eV, but rises to 77 μm² per μm³ by 5 eV. The sphere's plasmon needs ε₁ near −3.5 and a small ε₂.", "From 0.3 eV, the lowest energy that is looked at, to 0.44 eV the crystal is hyperbolic: ε₁ is negative for one polarisation and positive for another, and in both larger in size than ε₂. The loss matters least at 0.30 eV, where ε is −28 + 14i along c and 13 + 1.6i perpendicular to the bc plane. Its upper end is set by the negative ε₁, and just beyond it ε is −4.9 + 5.2i along c."]}, "run_times": {"this_property": ["r²SCAN+rVV10 single point with independent-particle optics (9 atoms, 192 k-points, 96-point k-mesh for the optics, 154 bands, k·p interpolation between the k-points): 43 s on 16 vCPUs (AMD EPYC)."]}}